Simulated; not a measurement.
{"material": "amorphous Ge₂₉As₂₆Se₃₀Te₁₅", "family": "selector and phase-change alloys", "design": {"base": "Se", "second": "Te", "second_percent": 15, "third": "Ge", "third_percent": 29, "fourth": "As", "fourth_percent": 26}, "nominal_atomic_percent": {"As": 26.0, "Ge": 29.0, "Se": 30.0, "Te": 15.0}, "method": "A learned potential (a NEP) cooled 6 melts of about 100 atoms (starting temperature 1200 K) at 0.7 K/ps, under 0.3 GPa, and another, PET-MAD, annealed them. r²SCAN+rVV10 then relaxed each glass's atoms and volume at 0 K. The melts were cooled under a load, which was chosen to bring six trial glasses near their measured densities. So fast a quench leaves more disorder than a real glass has, and the composition may really crystallise or unmix. The cells were relaxed in r²SCAN+rVV10 at one k-point, without spin, first by VASP and then more tightly by our DFT code, which moved a cell's atoms by up to 1.31 Å. The density, the neighbours, the spectrum and HSE06's levels are our DFT code's, of the cells as it left them. The moduli, the formation energy and any dielectric constant are VASP's, of the cells as VASP had left them. A cell counts as relaxed if no force is over 0.15 eV/Å. A learned potential proposes how the ions follow a strain or a field, and directions in which it slides are pinned. That can leave one cell's modulus a fifth too high. The moduli are Voigt's averages, an upper bound. Neighbours are counted within 0.4 Å of the sum of their covalent radii but not across four-membered rings, and their means are over the atoms. The mean bond length averages each kind of bond's median. The formation energy is from the elements' crystals and molecules, whose runs had their own cutoff and k-meshes, with no correction. The electrons' responses are plain r²SCAN's. The spectrum is our DFT code's, of independent electrons on a 2×2×2 mesh, with the empty bands raised by HSE06's shift. Tauc's line is fitted where α is 100,000 to 400,000 per cm. The index is at 1550 nm, from that spectrum alone. The index leaves out the defects' absorption, below the Tauc gap or under 0.25 eV in r²SCAN. From that cut up to the foot of the range of Tauc's fit, or to 0.2 eV above the cut if that is higher, ε₂ is capped by a curve of Tauc's form, (1 − cut/E)², which is scaled to meet the spectrum there, so that ε₂ falls to zero with no step. That shape is a choice. The index's standard error holds the cut and the cap still. A nearly gapless cell's index can be a fifth from the others'. The gap between a cell's HSE06 levels is left out where its gap at Γ in r²SCAN+rVV10 is under 0.25 eV, as such a cell may have a lower state with spin. In plain r²SCAN the mean gap of the cells whose HSE06 gaps are given is 0.58 eV at Γ, but 0.42 eV on the spectrum's mesh, so a gap at Γ can overstate a cell's band gap.", "check_against_measurements": {"summary": "Against measurements on chalcogenide films and glasses, this method's mean error, and its root-mean-square error in a change, were: density 3% low and 4% (32 cases, and 1 with no value); Young's modulus 14% low and 20% (32 cases); index 7% high and 11% (18 cases); dielectric constant κ 4% high and 24% (8 cases, and 2 with no value); Tauc gap 22% low and 29% (27 cases). Over amorphous materials of all sorts, they were 1% high and 2% for 50 bond lengths, and 1% high and 13% for 53 coordination numbers. Between like materials the Tauc gap did no better than predicting no change. There were too few cases to judge dielectric constant κ. No formation energy or thermal conductivity was compared. The check didn't have the cap on the spectrum, or our DFT code's relaxation, spectra and levels, so the errors with those are untested.", "properties": {"density": {"bar": "met", "least_change_taken_as_resolved": "10%"}, "Young's modulus": {"bar": "missed, with an error in a change of 20%, against a bar of 13% and 44% for predicting no change", "least_change_taken_as_resolved": "22%"}, "refractive index": {"bar": "missed, with an error in a change of 11%, against a bar of 3.5% and 22% for predicting no change", "least_change_taken_as_resolved": "13%"}, "mean bond length": {"bar": "missed, with an error in a change of 2.7% among films, against a bar of 2% and 22% for predicting no change", "least_change_taken_as_resolved": "4%"}, "mean coordination number": {"bar": "missed, with an error in a change of 13% (15% among films), against a bar of 10% and 69% for predicting no change", "least_change_taken_as_resolved": "17%"}}, "failed": {"Tauc gap, between like materials": "an error in a change of 29%, against a bar of 9% and 24% for predicting no change"}}, "density_g_per_cm3": {"mean": 4.802, "standard_error": 0.036, "cells": 6}, "youngs_modulus_gpa": null, "refractive_index": {"mean": 3.384, "standard_error": 0.042, "cells": 6}, "static_dielectric_constant": {"mean": 15.523, "standard_error": 0.771, "cells": 3}, "tauc_gap_ev": {"mean": 0.909, "standard_error": 0.027, "cells": 6}, "mean_coordination": {"mean": 2.847, "standard_error": 0.008, "cells": 6}, "mean_bond_length_angstrom": {"mean": 2.487, "standard_error": 0.003, "cells": 6}, "formation_energy_ev_per_atom": {"mean": -0.032, "standard_error": 0.003, "cells": 6}, "reuss_lower_bound_on_youngs_modulus_gpa": null, "neighbours": {"As": {"As": {"number": 1.269, "median_distance_angstrom": 2.482}, "Ge": {"number": 0.923, "median_distance_angstrom": 2.482}, "Se": {"number": 0.455, "median_distance_angstrom": 2.411}, "Te": {"number": 0.385, "median_distance_angstrom": 2.63}}, "Ge": {"As": {"number": 0.828, "median_distance_angstrom": 2.482}, "Ge": {"number": 0.402, "median_distance_angstrom": 2.514}, "Se": {"number": 1.753, "median_distance_angstrom": 2.4}, "Te": {"number": 0.782, "median_distance_angstrom": 2.656}}, "Se": {"As": {"number": 0.394, "median_distance_angstrom": 2.411}, "Ge": {"number": 1.694, "median_distance_angstrom": 2.4}}, "Te": {"As": {"number": 0.667, "median_distance_angstrom": 2.63}, "Ge": {"number": 1.511, "median_distance_angstrom": 2.656}, "Te": {"number": 0.067, "median_distance_angstrom": 2.768}}}, "spectrum": {"note": "Near and below the gap it includes the defect states that so fast a quench leaves. There one cell's transition can dominate, and so coarse a mesh can exaggerate it. Points that those lowest transitions dominate are left out.", "photon_energy_ev": [0.9, 1.4, 1.9, 2.4, 2.9, 3.4, 3.9], "epsilon_2": [1.053, 3.182, 5.914, 7.979, 10.015, 10.884, 11.235]}, "each_cells_hse06_gap_between_levels_at_gamma_ev": [0.941, null, 1.149, 0.925, 0.64, 0.665], "hse06_shift_of_the_spectrum_ev": 0.358, "each_cells_refractive_index": [3.267, 3.306, 3.407, 3.354, 3.559, 3.405], "notes_on_the_results": {"why_null": "Values of youngs_modulus_gpa and reuss_lower_bound_on_youngs_modulus_gpa that aren't known to be sound are left out.", "remarks": ["Cell 2 gave no response to a field. As VASP had left it, its gap in r²SCAN is under 0.25 eV, which is too narrow for a finite field.", "HSE06's highest filled and lowest empty levels at Γ may be a defect's.", "HSE06's shift is how much further apart it puts the six levels on each side of the gap, on average, than r²SCAN does.", "Tauc's line is fitted to the cells' mean r²SCAN spectrum of independent electrons, raised by HSE06's shift, where α is 100,000 to 400,000 cm⁻¹.", "The cells that have a spectrum have a mean density of 4.802 g/cm³.", "The index depends on the place and the shape of its cut. With a linear ramp from 0.2 eV below the cut to 0.2 eV above it, in place of the cap, it would be 3.464."]}, "run_times": ["melt and quench on a learned NEP in LAMMPS, and an anneal on PET-MAD-S 1.6, 6 runs (100 atoms): 1,023 to 1,179 s each on 4 vCPUs (AMD EPYC).", "r²SCAN+rVV10 relaxation in our DFT code, 6 runs (100 atoms): 71 to 531 s each on 8 vCPUs (AMD EPYC, Intel Xeon).", "r²SCAN optical spectrum and HSE06 levels in our DFT code, 6 runs (100 atoms): 107 to 192 s each on 16 vCPUs (AMD EPYC, Intel Xeon)."]}